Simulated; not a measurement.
{"formula": "C5H3ClCuN2O2", "space_group": "Pbcm", "property": "band gap", "method": {"name": "HSE06, without phonons or spin–orbit coupling", "program": "dft", "known_error": "In our tests on nine magnetic oxides of copper, HSE06's gap was always wider than the measured one, by 1.4 eV on average."}, "notes": ["Excitations within a partly filled d shell can absorb light far below this gap.", "Coordinates of k are in the reciprocal axes of the conventional cell.", "The remaining notes are on the crystal's structure and ground state.", "r²SCAN binds monovalent Cu in oxides too weakly against divalent Cu and the metal, by about 0.1 eV for each Cu atom in our test against measurement. So it makes Cu₂O unstable against CuO and Cu, though the real one is stable. r²SCAN binds monovalent Cu in halides too weakly against divalent Cu and the metal, by 0.3 to 0.5 eV for each Cu atom in our tests against measurement. So it makes the real CuCl, CuBr and CuI unstable, and halides with less Cu too stable.", "r²SCAN+rVV10 can choose the wrong magnetic order, or give one to a crystal that really has none."], "values": {"band_gap_eV": 2.94, "gap_type": "direct", "valence_top_at": "zone-boundary point k = (0.5, 0, 0)", "conduction_bottom_at": "zone-boundary point k = (0.5, 0, 0)", "least_direct_gap_eV": 2.94, "sizes_of_the_largest_moments_within_atomic_spheres_μB": {"Cu": 0.75}}, "structure": {"cell": {"a": 6.418, "b": 9.335, "c": 10.562}, "sites": [["Cu", "4a", 0, 0, 0], ["C", "4d", 0.0931, 0.029, 0.25], ["C", "4d", 0.1173, 0.4588, 0.25], ["C", "4d", 0.4676, 0.1525, 0.25], ["C", "8e", 0.3682, 0.1188, 0.1376], ["O", "8e", 0.196, 0.0669, 0.6436], ["N", "8e", 0.1802, 0.0573, 0.139], ["H", "4d", 0.381, 0.7033, 0.25], ["H", "8e", 0.4389, 0.1395, 0.0462], ["Cl", "4c", 0.8166, 0.25, 0]], "relaxed_in": "r²SCAN+rVV10", "starting_structure": "a measured one from the Crystallography Open Database"}, "ground_state": {"method": "r²SCAN+rVV10", "program": "dft", "energy_above_hull_meV_per_atom": 200, "band_gap_eV": 0.72, "magnetic_order": "antiferromagnetic"}, "notes_on_the_results": {"notes": ["The conduction bands are as low at Γ, to within 0.01 eV."]}, "run_times": {"this_property": ["HSE06 single point with band energies (56 atoms, 18 k-points, bands at 6 k-points, spin-polarised): 64 s on 32 vCPUs (AMD EPYC)."]}}